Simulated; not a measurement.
{"formula": "CsCaBi", "space_group": "P4/nmm", "property": "relaxed structure and formation energy", "method": {"name": "r²SCAN+rVV10", "program": "our DFT code"}, "notes": ["A learned potential took the relaxation's first steps, and DFT finished it. No distortion of lower symmetry was looked for, except any that an order of spins or orbitals brings, so the crystal may be unstable against one.", "The values with spin–orbit coupling rest on a further run, with no atom moved. All the others leave it out. In our tests on six compounds, our DFT code and VASP differed by 0.01 eV per atom on average in the coupling's effect on the formation energy.", "The hull is built from a list of measured and predicted phases of these elements, in the same method. Most of those were relaxed by a learned potential and then loosely by DFT, which in a few left the potential's cell as it was.", "Without spin–orbit coupling, which lowers free atoms of Tl, Pb, Bi and Po, the cohesive energy is too high.", "The formation energy is relative to bcc Cs, fcc Ca and rhombohedral Bi.", "Our list of phases has no other structure of this formula, so none was compared.", "Without spin–orbit coupling, the gap in r²SCAN+rVV10 of a compound of Pb, Bi or Po can be far wider than the real one, as it is in PbTe and Bi₂Te₃.", "With spin–orbit coupling a gap in r²SCAN+rVV10 is usually too narrow, so it needn't be nearer the real one than the gap without."], "values": {"formation_energy_eV_per_atom": -0.925, "energy_above_hull_meV_per_atom": 0, "cohesive_energy_eV_per_atom": 2.77, "band_gap_eV": 1.55, "gap_is_direct": false, "least_direct_gap_eV": 1.71, "density_g_per_cm3": 4.76, "volume_Å3_per_atom": 44.42, "magnetic_order": "none", "formation_energy_with_spin_orbit_eV_per_atom": -0.906, "band_gap_with_spin_orbit_eV": 1.2, "least_direct_gap_with_spin_orbit_eV": 1.32, "dimensions_of_bonding": 3, "is_polar": false, "nearest_neighbours_Å": {"Ca–Bi": 3.22, "Cs–Bi": 3.94}, "neighbours": {"Cs": "5 Bi (1 at 3.94 and 4 at 4.17 Å), 4 Ca at 4.25 Å and 4 Cs at 4.55 Å [1 more Bi at 4.94 Å]", "Ca": "4 Bi at 3.22 Å, 4 Ca at 3.87 Å and 4 Cs at 4.25 Å", "Bi": "4 Ca at 3.22 Å and 5 Cs (1 at 3.94 and 4 at 4.17 Å) [1 more Cs at 4.94 Å]"}, "lowest_mixture_of_other_formulas": [{"formula": "Ca3Bi2", "space_group": "Pnma", "share_of_atoms": 0.556, "formation_energy_eV_per_atom": -1.056, "structure_is_from": "our own calculations"}, {"formula": "Cs3Bi", "space_group": "Fm-3m", "share_of_atoms": 0.444, "formation_energy_eV_per_atom": -0.538, "structure_is_from": "the Materials Project"}], "energy_above_that_mixture_meV_per_atom": -99}, "structure": {"origin_choice": 2, "cell": {"a": 5.478, "c": 8.882}, "sites": [["Cs", "2c", 0.25, 0.25, 0.3652], ["Ca", "2a", 0.75, 0.25, 0], ["Bi", "2c", 0.25, 0.25, 0.809]], "relaxed_in": "r²SCAN+rVV10", "before_relaxation": {"source": "a calculated one, made by putting other elements into a structure from the Materials Project or the Crystallography Open Database and relaxing it with the learned potential PET-OMat", "space_group": "P4/nmm", "origin_choice": 2, "cell": {"a": 5.546, "c": 9.09}, "sites": [["Cs", "2c", 0.25, 0.25, 0.3596], ["Ca", "2a", 0.75, 0.25, 0], ["Bi", "2c", 0.25, 0.25, 0.8089]]}}, "notes_on_the_results": {"notes": ["The relaxed crystal is itself among the listed phases, one built by analogy with a form of KCaBi.", "No moments survive from a start with parallel spins.", "The band gap is indirect, from a point near k = (0.21, 0.21, 0) to Γ. The least direct gap lies at Γ. Here k is in the reciprocal axes of the conventional cell."], "on_the_method": {"known_error": "On compounds with a large volume per atom in our tests, it missed measured formation enthalpies by 0.06 eV per atom and volumes by 1.7% on average. Its competing phases and elements may have used any of our builds. Put on one zero, their energies agreed within 0.13 meV per atom in nine of ten, but about one magnetic run in fifty ended in another state."}}, "run_times": {"relaxation_and_ground_state": ["The learned potential PET-MAD, first guess at the structure, which DFT may not use (6 atoms): 10 s on 4 vCPUs (AMD EPYC).", "Our DFT code, r²SCAN+rVV10 single point, 2 runs (6 atoms, 36 k-points): 4 s and 11 s (spin-polarised) on 4 vCPUs (Intel Xeon).", "Our DFT code, r²SCAN+rVV10 relaxation, 2 runs (6 atoms): 8 s (150 k-points, 2 steps) and 16 s (36 k-points, 6 steps) on 4 vCPUs (Intel Xeon).", "Our DFT code, r²SCAN+rVV10 single point with band energies, 3 runs (6 atoms, 36 k-points): from 5 s (bands at 16 k-points) to 24 s (bands at 44 k-points) on 4 vCPUs (Intel Xeon), summing to 39 s.", "Our DFT code, r²SCAN+rVV10+SOC single point with band energies, 2 runs (6 atoms, 36 k-points): 5 s (bands at 11 k-points) and 7 s (with a search for the band edges over many further k-points) on 16 vCPUs (Intel Xeon).", "Together these used 9.1 vCPU-minutes."]}}